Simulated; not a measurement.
{"material": "amorphous SiO₂/largely crystalline HfO₂ with an oxide layer of 50% Ba and 50% Ta", "family": "dipole layers between amorphous silica and largely crystalline hafnia", "design": {"dopant": "Ta", "codopant": "Ba", "share": 50}, "added_cations_1e14_per_cm2": {"Ba": 3.63, "Ta": 3.63}, "method": "Learned potentials made this structure. NEP89 quenched the two films, and PET-MAD relaxed them, and then, with every mass set to 25 u, melted the middle of the stack at 5000 K, held it at 3200 K for 4.5 ps, cooled it to 1400 K in 9 ps and then to 100 K, and relaxed it. r²SCAN at 500 eV (PAW, Γ point, dipole correction) then relaxed it for up to 12 steps, towards 0.12 eV/Å. Atoms tagged 0 stayed where the potentials put them, and those tagged 2 moved as one body. The undoped stacks' and crystalline oxides' values were calculated beforehand in the DFT code, with the same PAW files. A threshold shift is the vacuum step of a blank, which is the same stack with a layer of HfO₂, less this stack's.", "check_against_measurements": "This method missed its check: for six elements, differences between mean shifts were 0.32 V off, where 0.25 was allowed and predicting no change gives 0.44. That supports a large change's direction, and not its size. The other quantities are unchecked. No measured shift was compared for Ba.", "limits": "There is no silicon channel, gate metal or fixed charge, and the layer was put at the interface by hand. The potentials have no explicit long-range electrostatics. PET-MAD's energies favour large dipoles more than r²SCAN's do, so it probably exaggerates differences between layers. The slab's free faces can set its gap. The melt's height is fixed by an assumed volume for each oxide, which the added thickness mostly repeats.", "note": "This is one small glass. Its step scatters from glass to glass by 0.6 to 1.2 V, depending on the layer, so only the mean of many is a prediction. A state's shares are as the DFT code divides it among the atoms, and another division would give other shares.", "zero_of_the_shifts": "The blank only adds HfO₂ to HfO₂, which should shift nothing, yet its vacuum step lies 0.26 ± 0.05 V from that of the stack with no layer, for an unknown cause. So the zero of these shifts is unsure by about that much, and those from the blank were mostly more negative than the measured ones.", "threshold_shift_of_all_cells_V": {"mean": -0.731, "standard_error": 0.082, "cells": 128, "mean_from_the_stack_with_no_layer": -0.466}, "r2SCAN": {"vacuum_step_hafnia_less_silica_eV": -0.531, "slab_gap_eV": 3.473, "highest_filled_state_shares": {"O": 0.95, "Si": 0.0, "Hf": 0.05, "Ta": 0.0, "Ba": 0.0}, "lowest_empty_state_shares": {"O": 0.37, "Si": 0.01, "Hf": 0.06, "Ta": 0.55, "Ba": 0.01}, "threshold_shift_V": -1.299, "largest_force_left_eV_per_angstrom": 0.063, "dopants": {"Ba": {"effective_coordination_number": 6.8, "oxygen_bond_angstrom": 2.807, "share_of_its_oxygens_on_Si": 0.54, "share_of_its_oxygens_on_Hf": 0.46}, "Ta": {"effective_coordination_number": 4.87, "oxygen_bond_angstrom": 1.932, "share_of_its_oxygens_on_Si": 0.37, "share_of_its_oxygens_on_Hf": 0.47}}, "Si_O_Si_bridges": 41, "oxygens_on_one_Si": 14, "O_O_bonds": 0}, "structure_from_the_learned_potentials": {"cell_angstrom": [10.5, 10.5, 30.0], "elements": "O O Si O O Si O O O O Si Si O Si O O Si Si Si O Si O O O Si Si O O O O Si Si O O O O Si O O O O O Si O Si Si O Si O O O O Si O O O O O O O O Si O Si Si Si O O Si O O O O O Hf O O O O O O Hf Hf Hf Hf O Hf Hf O O O O O O O Hf O Hf O O O O O O Hf O Hf Hf O O Hf O Hf O O O O O Hf Hf Hf O O Hf O O O Hf O O O Hf Hf O O Hf O O O O Hf Hf O O O Ta Ba O Ta Ba Ba O O Ba O O O O O O Ta O O Ta O O", "tags": "1001110011011110011100101001010001101000000101000011000101100111111101012112212121111221111122222121122112221122212211111111222211122122121122221111111111111111111111", "positions_angstrom": [[6.71, 5.588, 11.467], [4.109, 6.675, 7.541], [1.584, 4.051, 8.065], [8.162, 0.328, 16.726], [6.207, 3.256, 10.843], [1.78, 3.254, 13.565], [2.352, 7.379, 5.788], [8.678, 5.124, 7.682], [4.973, 10.471, 10.252], [8.29, 4.218, 9.738], [1.629, 8.667, 6.509], [6.783, 4.662, 10.141], [8.362, 5.078, 13.489], [1.159, 9.303, 9.416], [7.412, 7.483, 12.81], [1.655, 8.47, 8.135], [7.398, 9.168, 8.598], [0.056, 9.594, 12.06], [9.384, 0.485, 9.781], [1.41, 3.361, 11.944], [3.836, 0.393, 6.366], [2.869, 3.189, 7.597], [9.779, 0.886, 18.629], [0.127, 3.354, 7.9], [8.145, 0.6, 18.391], [7.943, 5.652, 6.318], [7.91, 9.407, 5.498], [0.05, 10.333, 8.854], [6.96, 10.434, 7.677], [0.551, 8.616, 10.812], [5.672, 6.67, 7.961], [6.789, 10.482, 6.057], [5.194, 10.15, 5.816], [2.496, 10.004, 9.946], [1.236, 9.776, 13.138], [5.534, 3.272, 6.723], [7.013, 5.938, 13.047], [0.074, 8.82, 6.021], [6.182, 8.06, 8.657], [6.534, 6.389, 6.63], [7.602, 4.289, 5.445], [2.514, 9.981, 6.114], [3.943, 3.288, 6.367], [0.443, 6.666, 14.01], [9.007, 8.393, 6.223], [5.15, 10.462, 11.867], [3.984, 0.674, 7.972], [2.973, 6.073, 6.535], [8.116, 2.613, 7.348], [3.692, 1.853, 5.612], [2.837, 4.334, 14.138], [1.884, 4.308, 9.654], [9.042, 3.619, 8.196], [3.614, 4.779, 5.713], [7.008, 1.477, 5.412], [3.958, 3.029, 16.514], [8.846, 6.849, 5.671], [3.853, 3.952, 11.529], [6.643, 9.963, 12.276], [8.65, 8.45, 7.822], [5.913, 5.393, 8.929], [3.634, 0.56, 9.531], [7.331, 1.957, 18.835], [7.64, 8.998, 13.122], [2.548, 3.351, 10.763], [5.144, 3.084, 12.096], [5.706, 5.957, 13.996], [3.036, 1.95, 10.13], [7.038, 2.917, 6.182], [8.119, 9.897, 9.873], [1.665, 5.462, 7.286], [7.377, 9.31, 14.696], [0.482, 6.073, 24.581], [8.993, 7.231, 18.384], [2.898, 4.144, 20.408], [8.122, 7.815, 22.573], [5.402, 0.819, 22.768], [1.466, 4.644, 19.123], [8.167, 2.563, 24.527], [1.755, 10.003, 20.105], [0.477, 2.574, 24.586], [3.989, 0.87, 16.764], [2.662, 8.072, 20.467], [0.319, 6.154, 18.476], [7.693, 5.7, 17.408], [0.475, 9.576, 24.588], [6.874, 4.314, 24.154], [5.27, 6.253, 19.36], [4.136, 9.533, 20.935], [1.73, 2.116, 20.115], [4.292, 4.371, 18.975], [3.815, 6.228, 15.972], [8.122, 4.312, 22.569], [8.166, 9.56, 24.533], [5.401, 4.319, 22.764], [1.624, 7.825, 24.159], [0.152, 0.821, 22.77], [3.363, 0.829, 20.405], [2.872, 7.83, 22.572], [5.495, 3.495, 13.595], [9.201, 6.013, 20.855], [8.122, 0.811, 22.574], [5.401, 7.822, 22.766], [6.774, 4.62, 19.289], [4.714, 4.459, 15.217], [0.15, 7.824, 22.772], [4.286, 2.57, 23.054], [6.873, 7.815, 24.157], [2.198, 0.561, 15.894], [1.357, 7.573, 17.235], [1.622, 0.824, 24.162], [8.171, 6.059, 24.528], [9.538, 2.568, 23.056], [4.154, 2.62, 21.001], [5.725, 2.567, 24.581], [2.918, 9.576, 24.532], [6.359, 4.271, 16.611], [9.548, 2.574, 20.91], [8.509, 4.232, 20.332], [8.347, 8.068, 20.199], [0.12, 0.788, 20.433], [4.737, 0.346, 14.845], [5.96, 1.52, 16.718], [5.676, 3.044, 18.154], [2.873, 4.322, 22.568], [2.923, 6.074, 24.523], [2.92, 2.577, 24.53], [9.54, 6.068, 23.055], [3.77, 6.077, 20.915], [9.611, 9.577, 20.968], [6.152, 6.815, 17.676], [9.536, 9.571, 23.059], [6.871, 0.814, 24.159], [3.612, 7.411, 18.745], [5.729, 6.068, 24.578], [4.29, 6.071, 23.05], [6.576, 7.264, 20.374], [0.152, 4.319, 22.77], [9.251, 4.603, 18.48], [4.09, 9.411, 17.179], [1.627, 4.322, 24.157], [4.285, 9.571, 23.057], [5.724, 9.567, 24.585], [2.872, 0.828, 22.575], [0.283, 3.573, 14.21], [3.186, 7.785, 16.805], [8.944, 2.862, 12.067], [9.136, 2.009, 9.526], [9.978, 5.372, 14.774], [0.913, 2.817, 17.334], [9.801, 8.788, 16.001], [7.639, 1.642, 14.172], [4.241, 1.424, 18.688], [3.021, 6.865, 13.131], [0.984, 7.25, 19.977], [2.789, 8.644, 15.003], [0.322, 5.165, 16.458], [2.343, 1.734, 13.649], [7.747, 9.707, 19.096], [9.25, 9.187, 12.937], [2.832, 10.406, 14.129], [4.916, 1.5, 12.242], [3.97, 9.633, 12.625], [6.796, 0.581, 15.299], [8.599, 6.35, 15.744], [10.049, 0.462, 11.327]]}, "structure_after_r2SCAN": {"cell_angstrom": [10.5, 10.5, 30.0], "elements": "O O Si O O Si O O O O Si Si O Si O O Si Si Si O Si O O O Si Si O O O O Si Si O O O O Si O O O O O Si O Si Si O Si O O O O Si O O O O O O O O Si O Si Si Si O O Si O O O O O Hf O O O O O O Hf Hf Hf Hf O Hf Hf O O O O O O O Hf O Hf O O O O O O Hf O Hf Hf O O Hf O Hf O O O O O Hf Hf Hf O O Hf O O O Hf O O O Hf Hf O O Hf O O O O Hf Hf O O O Ta Ba O Ta Ba Ba O O Ba O O O O O O Ta O O Ta O O", "tags": "1001110011011110011100101001010001101000000101000011000101100111111101012112212121111221111122222121122112221122212211111111222211122122121122221111111111111111111111", "positions_angstrom": [[6.798, 5.702, 11.408], [4.109, 6.675, 7.541], [1.584, 4.051, 8.065], [8.289, 0.608, 16.598], [6.271, 3.334, 10.842], [1.856, 3.464, 13.536], [2.352, 7.379, 5.788], [8.678, 5.124, 7.682], [4.999, 10.542, 10.23], [8.334, 4.256, 9.729], [1.629, 8.667, 6.509], [6.834, 4.718, 10.129], [8.457, 5.217, 13.43], [1.159, 9.343, 9.4], [7.556, 7.618, 12.719], [1.655, 8.47, 8.135], [7.398, 9.168, 8.598], [0.105, 9.729, 12.046], [9.384, 0.53, 9.739], [1.445, 3.491, 11.922], [3.836, 0.393, 6.366], [2.869, 3.189, 7.597], [9.902, 1.24, 18.499], [0.127, 3.354, 7.9], [8.28, 0.924, 18.252], [7.943, 5.652, 6.318], [7.91, 9.407, 5.498], [0.058, 10.372, 8.818], [6.96, 10.434, 7.677], [0.558, 8.702, 10.819], [5.672, 6.67, 7.961], [6.789, 10.482, 6.057], [5.194, 10.15, 5.816], [2.506, 10.035, 9.922], [1.294, 10.008, 13.089], [5.534, 3.272, 6.723], [7.126, 6.085, 12.973], [0.074, 8.82, 6.021], [6.182, 8.06, 8.657], [6.534, 6.389, 6.63], [7.602, 4.289, 5.445], [2.514, 9.981, 6.114], [3.943, 3.288, 6.367], [0.534, 6.887, 13.863], [9.007, 8.393, 6.223], [5.209, 10.562, 11.84], [3.984, 0.674, 7.972], [2.973, 6.073, 6.535], [8.116, 2.613, 7.348], [3.692, 1.853, 5.612], [2.916, 4.562, 14.048], [1.907, 4.343, 9.631], [9.042, 3.619, 8.196], [3.614, 4.779, 5.713], [7.008, 1.477, 5.412], [4.027, 3.288, 16.431], [8.846, 6.849, 5.671], [3.906, 4.014, 11.468], [6.7, 10.06, 12.224], [8.65, 8.45, 7.822], [5.913, 5.393, 8.929], [3.64, 0.6, 9.531], [7.45, 2.273, 18.672], [7.701, 9.13, 13.106], [2.585, 3.408, 10.75], [5.196, 3.181, 12.076], [5.808, 6.134, 13.902], [3.029, 1.984, 10.131], [7.038, 2.917, 6.182], [8.137, 9.922, 9.849], [1.665, 5.462, 7.286], [7.387, 9.456, 14.666], [0.612, 6.47, 24.444], [9.079, 7.582, 18.225], [3.018, 4.506, 20.284], [8.252, 8.211, 22.436], [5.532, 1.216, 22.631], [1.574, 5.046, 19.034], [8.296, 2.96, 24.39], [1.889, 10.398, 19.966], [0.607, 2.97, 24.449], [4.115, 1.12, 16.67], [2.782, 8.453, 20.343], [0.412, 6.528, 18.401], [7.791, 6.037, 17.286], [0.605, 9.973, 24.451], [7.004, 4.711, 24.017], [5.395, 6.572, 19.253], [4.258, 9.907, 20.797], [1.874, 2.518, 19.978], [4.39, 4.708, 18.828], [3.9, 6.47, 15.848], [8.252, 4.709, 22.432], [8.296, 9.956, 24.396], [5.531, 4.716, 22.627], [1.754, 8.221, 24.022], [0.282, 1.218, 22.633], [3.493, 1.205, 20.295], [3.002, 8.227, 22.435], [5.546, 3.639, 13.557], [9.37, 6.384, 20.691], [8.252, 1.208, 22.437], [5.531, 8.219, 22.629], [6.872, 4.941, 19.184], [4.807, 4.691, 15.144], [0.28, 8.221, 22.635], [4.416, 2.967, 22.916], [7.003, 8.212, 24.02], [2.306, 0.777, 15.846], [1.497, 7.875, 17.136], [1.752, 1.221, 24.025], [8.301, 6.455, 24.39], [9.667, 2.965, 22.919], [4.303, 3.001, 20.862], [5.855, 2.964, 24.444], [3.048, 9.972, 24.395], [6.453, 4.557, 16.507], [9.678, 2.964, 20.767], [8.62, 4.605, 20.214], [8.49, 8.43, 20.072], [0.248, 1.167, 20.304], [4.814, 0.545, 14.752], [6.062, 1.82, 16.561], [5.782, 3.341, 18.047], [3.003, 4.719, 22.431], [3.053, 6.471, 24.386], [3.05, 2.974, 24.393], [9.669, 6.465, 22.918], [3.905, 6.449, 20.791], [9.744, 9.976, 20.83], [6.208, 7.106, 17.526], [9.665, 9.968, 22.922], [7.001, 1.211, 24.022], [3.723, 7.729, 18.648], [5.859, 6.465, 24.441], [4.42, 6.468, 22.913], [6.743, 7.58, 20.219], [0.281, 4.716, 22.633], [9.342, 4.959, 18.357], [4.262, 9.662, 17.043], [1.757, 4.718, 24.02], [4.415, 9.968, 22.92], [5.854, 9.964, 24.448], [3.002, 1.225, 22.438], [0.376, 3.777, 14.213], [3.333, 8.037, 16.722], [9.052, 2.98, 12.041], [9.133, 2.052, 9.469], [10.081, 5.623, 14.688], [1.101, 3.19, 17.24], [9.998, 9.082, 15.858], [7.76, 1.766, 14.027], [4.399, 1.716, 18.574], [3.136, 7.085, 13.092], [1.071, 7.716, 19.834], [2.851, 8.872, 14.937], [0.434, 5.515, 16.364], [2.445, 1.958, 13.621], [7.867, 10.05, 18.978], [9.317, 9.368, 12.971], [2.924, 10.621, 14.081], [4.975, 1.599, 12.215], [4.026, 9.742, 12.591], [6.897, 0.785, 15.208], [8.691, 6.635, 15.604], [10.067, 0.558, 11.267]]}, "run_times": ["melt and quench of 2 cells with the learned potential PET-MAD, 64 runs (166 atoms): 1,967 to 9,373 s each on 4 vCPUs (AMD EPYC, Intel Xeon).", "r²SCAN relaxation, 128 runs (166 atoms): 128 to 1,095 s each on 16 vCPUs (AMD EPYC, Intel Xeon).", "HSE06 single point, 4 runs (166 atoms): 546 to 1,048 s each on 16 vCPUs (AMD EPYC, Intel Xeon)."]}